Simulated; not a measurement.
{"material": "amorphous Hf₉₅Zr₅ oxide", "family": "amorphous high-κ oxides", "design": {"base": "Hf", "second": "Zr", "second_percent": 5, "third": null, "third_percent": 0, "fourth": null, "fourth_percent": 0, "nitrogen": 0}, "nominal_atomic_percent": {"Hf": 31.67, "O": 66.67, "Zr": 1.67}, "method": "One cell of this glass, which learned potentials quenched from the melt and DFT then relaxed. One cell's values scatter about the glass's. Springs kept the hot anions from pairing. So fast a quench leaves more disorder than a real glass has, and the composition may really crystallise or unmix. VASP then calculated the cells in r²SCAN+rVV10 at one k-point, without spin. A learned potential proposes how the ions follow a strain or a field, and directions in which it slides are pinned. That can leave one cell's modulus a fifth too high. The moduli are Voigt's averages, an upper bound. Neighbours are counted within 1.32 times the cation's usual distance to its three nearest anions, and their means are over the cations. The mean bond length averages each kind of bond's median. The formation energy is from the elements' crystals and molecules, with no correction. The electrons' responses are plain r²SCAN's. The spectrum is of independent electrons on a finer mesh, with the empty bands raised by HSE06's shift. Tauc's line is fitted where α is 30,000 to 200,000 per cm, and no gap is given where it ends well below the cells' lowest transitions. The index is at 633 nm, from ε∞ in a finite field, with that spectrum's dispersion.", "check_against_measurements": {"summary": "Against measurements on dense films and bulk glasses of oxides and oxynitrides, this method's mean error, and its root-mean-square error in a change, were: density 1% low and 5% (45 cases); Young's modulus 18% low and 21% (29 cases); index 1% high and 3% (34 cases); dielectric constant κ 3% low and 37% (76 cases); Tauc gap 13% low and 23% (31 cases, and 1 with no value). Over amorphous materials of all sorts, they were 1% high and 2% for 50 bond lengths, and 1% high and 13% for 53 coordination numbers. No formation energy or thermal conductivity was compared.", "properties": {"density": {"bar": "met", "least_change_taken_as_resolved": "12%"}, "Young's modulus": {"bar": "missed, with an error in a change of 21% (23% among films), against a bar of 11% and 64% for predicting no change", "least_change_taken_as_resolved": "26%"}, "refractive index": {"bar": "missed, with an error in a change of 4.1% among films, against a bar of 3.5% and 19% for predicting no change", "least_change_taken_as_resolved": "7%"}, "dielectric constant κ": {"bar": "missed, with an error in a change of 37% (45% among films), against a bar of 15% and 90% for predicting no change", "least_change_taken_as_resolved": "57%"}, "Tauc gap": {"bar": "missed, with an error in a change of 23%, against a bar of 9% and 39% for predicting no change", "least_change_taken_as_resolved": "26%"}, "mean bond length": {"bar": "missed, with an error in a change of 2.7% among films, against a bar of 2% and 22% for predicting no change", "least_change_taken_as_resolved": "4%"}, "mean coordination number": {"bar": "missed, with an error in a change of 13% (15% among films), against a bar of 10% and 69% for predicting no change", "least_change_taken_as_resolved": "17%"}}}, "atoms_in_the_cell": {"Hf": 31, "O": 66, "Zr": 2}, "density_g_per_cm3": 9.455, "youngs_modulus_gpa": 148.121, "mean_coordination": 6.667, "mean_bond_length_angstrom": 2.111, "formation_energy_ev_per_atom": -3.722, "bulk_modulus_gpa": 144.68, "shear_modulus_gpa": 55.711, "failures": [], "structure_from_the_learned_potential": {"cubic_cell_side_angstrom": 10.628, "positions_angstrom": {"Hf": [[5.911, 10.098, 3.397], [2.673, 6.741, 4.625], [10.61, 4.84, 8.412], [8.015, 6.798, 3.112], [8.963, 1.514, 8.688], [1.048, 3.058, 4.801], [1.668, 4.751, 1.946], [1.075, 1.915, 0.204], [6.29, 9.778, 7.464], [4.22, 1.346, 5.692], [9.388, 10.007, 1.407], [4.366, 4.176, 0.151], [8.536, 7.412, 7.196], [8.38, 1.226, 5.503], [1.311, 1.467, 7.538], [0.35, 9.062, 8.626], [7.762, 4.592, 0.5], [3.197, 4.569, 7.6], [9.415, 2.873, 2.615], [9.67, 6.929, 0.285], [5.468, 6.715, 6.07], [2.44, 9.516, 2.159], [2.679, 6.952, 10.242], [4.359, 1.405, 8.856], [3.088, 8.696, 6.934], [8.59, 4.527, 5.495], [4.824, 7.224, 2.22], [6.72, 1.11, 0.501], [6.065, 6.976, 9.397], [5.788, 4.227, 3.767], [6.384, 3.781, 7.987]], "O": [[6.432, 5.59, 2.198], [8.127, 3.247, 6.987], [0.518, 9.524, 2.935], [1.644, 5.217, 3.946], [4.97, 7.993, 7.816], [7.745, 2.794, 1.494], [8.773, 10.194, 4.54], [9.586, 5.617, 6.834], [2.521, 3.377, 0.555], [9.159, 8.024, 2.062], [2.079, 7.962, 8.552], [2.383, 0.791, 1.415], [8.479, 0.427, 10.357], [5.684, 1.985, 7.264], [1.636, 10.115, 7.329], [4.604, 5.914, 4.134], [10.139, 8.898, 10.537], [7.938, 0.355, 7.367], [1.783, 5.284, 8.987], [4.447, 3.47, 8.887], [2.413, 1.314, 9.367], [5.856, 0.081, 9.397], [1.562, 8.229, 5.421], [6.957, 5.939, 7.654], [7.465, 10.279, 1.903], [8.992, 5.378, 1.957], [2.09, 2.949, 3.114], [10.236, 1.212, 1.544], [1.248, 3.936, 6.735], [5.088, 4.644, 6.588], [0.155, 3.572, 1.307], [6.19, 0.286, 5.303], [0.077, 0.422, 9.148], [10.038, 1.552, 6.761], [9.894, 8.89, 6.898], [4.818, 2.027, 0.196], [10.044, 1.837, 4.223], [6.184, 4.867, 9.951], [6.956, 8.2, 6.134], [4.105, 5.851, 9.172], [4.271, 8.234, 5.281], [7.638, 6.776, 0.096], [4.807, 7.542, 0.229], [9.316, 4.93, 9.957], [3.842, 0.336, 3.88], [3.209, 2.385, 7.235], [0.954, 6.28, 0.744], [4.503, 2.86, 4.446], [9.215, 7.247, 4.75], [1.957, 1.432, 5.481], [2.857, 7.578, 2.846], [4.528, 9.272, 2.162], [6.448, 8.046, 3.219], [4.237, 10.43, 7.235], [7.569, 3.0, 4.33], [7.419, 8.424, 8.62], [3.227, 6.347, 6.565], [0.072, 2.847, 9.047], [7.084, 5.649, 4.812], [7.43, 2.677, 9.544], [5.745, 1.194, 2.385], [9.977, 4.255, 4.158], [2.247, 8.754, 0.415], [10.059, 7.082, 8.832], [3.427, 5.68, 1.233], [4.855, 3.683, 2.079]], "Zr": [[10.308, 8.915, 4.736], [3.81, 1.903, 2.428]]}}, "structure_relaxed_by_dft": {"cubic_cell_side_angstrom": 10.595, "positions_angstrom": {"Hf": [[5.88, 10.044, 3.397], [2.663, 6.727, 4.606], [10.587, 4.83, 8.391], [7.992, 6.772, 3.112], [8.934, 1.504, 8.674], [1.052, 3.057, 4.781], [1.663, 4.74, 1.939], [1.06, 1.914, 0.221], [6.272, 9.758, 7.433], [4.185, 1.331, 5.659], [9.35, 9.968, 1.419], [4.353, 4.164, 0.142], [8.522, 7.387, 7.176], [8.338, 1.231, 5.494], [1.3, 1.477, 7.521], [0.358, 9.037, 8.616], [7.729, 4.57, 0.501], [3.201, 4.562, 7.571], [9.372, 2.864, 2.607], [9.637, 6.905, 0.293], [5.465, 6.709, 6.031], [2.432, 9.489, 2.151], [2.676, 6.936, 10.21], [4.34, 1.391, 8.821], [3.076, 8.667, 6.917], [8.575, 4.508, 5.466], [4.811, 7.187, 2.209], [6.687, 1.09, 0.511], [6.048, 6.961, 9.359], [5.762, 4.213, 3.759], [6.368, 3.768, 7.959]], "O": [[6.414, 5.584, 2.193], [8.094, 3.213, 6.936], [0.511, 9.501, 2.918], [1.674, 5.166, 3.953], [4.956, 7.976, 7.783], [7.713, 2.767, 1.477], [8.725, 10.161, 4.515], [9.549, 5.585, 6.819], [2.521, 3.362, 0.576], [9.143, 7.992, 2.073], [2.062, 7.905, 8.51], [2.368, 0.781, 1.394], [8.451, 0.425, 10.34], [5.667, 1.969, 7.24], [1.644, 10.088, 7.332], [4.585, 5.909, 4.109], [10.087, 8.87, 10.506], [7.916, 0.351, 7.35], [1.798, 5.236, 8.99], [4.45, 3.455, 8.848], [2.398, 1.359, 9.335], [5.84, 0.073, 9.368], [1.558, 8.217, 5.407], [6.934, 5.921, 7.633], [7.423, 10.215, 1.899], [8.96, 5.335, 1.967], [2.075, 2.917, 3.093], [10.192, 1.21, 1.561], [1.238, 3.92, 6.727], [5.084, 4.628, 6.531], [0.154, 3.565, 1.3], [6.161, 0.298, 5.286], [0.085, 0.43, 9.139], [10.004, 1.53, 6.75], [9.868, 8.876, 6.886], [4.802, 2.024, 0.193], [9.994, 1.845, 4.237], [6.162, 4.861, 9.916], [6.943, 8.188, 6.108], [4.102, 5.835, 9.115], [4.255, 8.225, 5.245], [7.609, 6.757, 0.11], [4.772, 7.513, 0.216], [9.281, 4.921, 9.925], [3.804, 0.316, 3.849], [3.206, 2.387, 7.202], [0.952, 6.263, 0.738], [4.478, 2.843, 4.414], [9.185, 7.222, 4.758], [1.952, 1.421, 5.467], [2.829, 7.545, 2.819], [4.518, 9.225, 2.135], [6.427, 8.013, 3.231], [4.225, 10.4, 7.209], [7.547, 3.006, 4.287], [7.406, 8.399, 8.593], [3.23, 6.335, 6.536], [0.054, 2.844, 9.022], [7.067, 5.635, 4.799], [7.401, 2.675, 9.507], [5.725, 1.181, 2.388], [9.968, 4.26, 4.134], [2.226, 8.744, 0.387], [10.041, 7.054, 8.804], [3.422, 5.66, 1.231], [4.86, 3.678, 2.061]], "Zr": [[10.27, 8.899, 4.728], [3.797, 1.904, 2.399]]}}, "run_times": ["melt and quench on the learned potential PET-MAD-S 1.6, 4 runs (99 atoms): 4,427 to 6,131 s each on 4 vCPUs (AMD EPYC).", "r²SCAN+rVV10 relaxation in VASP, 6 runs (99 atoms): 254 to 1,139 s each on 16 vCPUs (AMD EPYC, Intel Xeon).", "r²SCAN response to a field in VASP, 4 runs (99 atoms): 843 to 1,996 s each on 16 vCPUs (AMD EPYC, Intel Xeon).", "r²SCAN+rVV10 force constants in VASP, 4 runs (99 atoms): 534 to 1,005 s each on 16 vCPUs (AMD EPYC, Intel Xeon).", "r²SCAN+rVV10 elastic constants in VASP, 6 runs (99 atoms): 823 to 1,295 s each on 16 vCPUs (AMD EPYC, Intel Xeon).", "HSE06 levels in VASP, 4 runs (99 atoms): 173 to 1,068 s each on 16 vCPUs (AMD EPYC, Intel Xeon).", "r²SCAN optical spectrum in VASP, 4 runs (99 atoms): 512 to 818 s each on 16 vCPUs (AMD EPYC, Intel Xeon).", "melt and quench on the learned potential PET-MAD-S 1.6 (with VASP's single points, to correct its pressure), 2 runs (99 atoms): 7,315 to 7,684 s each on 4 vCPUs (AMD EPYC)."]}